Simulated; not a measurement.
{"formula": "Cd2FeGeO4", "space_group": "P1", "property": "band gap", "method": {"name": "HSE06, without phonons or spin–orbit coupling", "program": "dft", "known_error": "In our tests on 44 magnetic insulators of 3d metals, HSE06 missed the measured gap, mostly an edge of absorption, by 0.7 eV on average, and was usually too wide."}, "notes": ["Whether the gap is direct is judged in the zone of the magnetic cell, which is twice as large as the crystal's primitive cell and folds its bands.", "The remaining notes are on the crystal's structure and ground state.", "r²SCAN+U can choose the wrong magnetic order, or give one to a crystal that really has none."], "values": {"band_gap_eV": 1.66, "gap_type": "indirect", "least_direct_gap_eV": 2.01, "sizes_of_the_largest_moments_within_atomic_spheres_μB": {"Fe": 3.39}}, "structure": {"cell": {"a": 5.121, "b": 5.21, "c": 5.386, "alpha": 64.24, "beta": 65.43, "gamma": 61.68}, "sites": [["Cd", "1a", 0, 0, 0], ["Cd", "1a", 0.213, 0.2182, 0.2254], ["Fe", "1a", 0.8024, 0.6492, 0.8142], ["Ge", "1a", 0.5069, 0.4673, 0.5311], ["O", "1a", 0.1727, 0.4789, 0.4968], ["O", "1a", 0.4034, 0.6246, 0.8064], ["O", "1a", 0.6597, 0.7136, 0.2064], ["O", "1a", 0.7823, 0.1005, 0.6288]], "relaxed_in": "r²SCAN+U (U = 2.5 eV on Fe)", "starting_structure": "a calculated one from the Alexandria database"}, "ground_state": {"method": "r²SCAN+U", "program": "dft", "energy_above_hull_meV_per_atom": 158, "band_gap_eV": 1.22, "magnetic_order": "antiferromagnetic"}, "run_times": {"this_property": ["HSE06 single point with band energies, 2 runs (16 atoms, 32 k-points, bands at 1 k-point, spin-polarised): 43 to 50 s each on 16 vCPUs (AMD EPYC).", "PBEsol+U single point, 2 runs (16 atoms, 18 k-points, spin-polarised): 11 to 20 s each on 4 vCPUs.", "PBEsol+U search for the lowest filling of the orbitals (16 atoms, 18 k-points, spin-polarised, light settings): 41 s on 4 vCPUs (Intel Xeon).", "Together these used 30 vCPU-minutes."]}}